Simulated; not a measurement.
{"formula": "CrFe2Pt", "space_group": "I4/mmm", "property": "electric field gradients and quadrupole couplings", "method": {"name": "r²SCAN", "program": "dft", "known_error": "These runs use the DFT code's usual PAW data, as the ground state did."}, "notes": ["The gradients are for atoms at rest. Vzz is the tensor's principal value of largest size. A coupling is the size of eQVzz/h, for the isotope's tabulated quadrupole moment Q (Stone, IAEA, INDC(NDS)-0833, 2021).", "Spin–orbit coupling is left out, which can move the gradients at and beside Pt. In our tests it moved some heavy elements' by next to nothing, and Bi's in Bi₂Se₃ by over half.", "We haven't compared a gradient at Pt with measurement, so the known error doesn't cover it.", "The gradients are those of the magnetic state, whose order, uneven filling of the orbitals or slight distortion can give a site a gradient or an asymmetry that the structure's symmetry forbids. Where it makes a site's atoms differ, the largest is given. An NQR line leaves out the hyperfine field of that order, which would split it.", "The remaining notes are on the crystal's structure and ground state.", "r²SCAN puts the magnetic metals Cr, Fe and Co too low in energy beside many of their compounds, so one that has been made can seem unstable, most of all where that element is among its competing phases.", "r²SCAN can give a metal moments that are too large, or that the real one lacks, and can choose the wrong order."], "caution": "Some of these results are doubtful; see the notes after them.", "structure": {"cell": {"a": 3.713, "c": 7.711}, "sites": [["Cr", "2a", 0, 0, 0], ["Fe", "4d", 0, 0.5, 0.25], ["Pt", "2b", 0, 0, 0.5]], "relaxed_in": "r²SCAN", "starting_structure": "a calculated one from the Alexandria database"}, "values": {"sites": {"Cr": {"Vzz_1e21_V_per_m2": 0.61, "asymmetry": 0.0, "isotope": "53Cr", "quadrupole_coupling_size_MHz": 2.2, "highest_NQR_line_MHz": 1.1}, "Fe": {"Vzz_1e21_V_per_m2": 3.76, "asymmetry": 0.0}, "Pt": {"Vzz_1e21_V_per_m2": -18.0, "asymmetry": 0.0, "Vzz_axis": "along c"}}}, "ground_state": {"method": "r²SCAN", "program": "dft", "energy_above_hull_meV_per_atom": 41, "magnetic_order": "ferrimagnetic"}, "notes_on_the_results": {"notes": ["By Löwdin's projections in the DFT code, Pt's d orbitals hold 9.04 electrons, and dxy + dx²−y² − (dxz + dyz)/2 − dz² is −0.02, with z along the axis of Vzz. These counts move charge from anions to cations, so they compare only between sites with like neighbours, and to about 0.03 electron. A positive imbalance makes Vzz more positive, but uneven p orbitals, which aren't counted, often outweigh it.", "The gradient at Pt is what is left of large parts that cancel.", "At Cr and Fe, a coarser mesh of k-points may change the gradient by up to a quarter, or by 0.04 × 10²¹ V/m² where it is small.", "The remaining notes are on the crystal's structure and ground state.", "Another structure of this formula, one from Alexandria in space group P4/mmm, lies 13 meV per atom below the crystal."]}, "run_times": {"this_property": ["r²SCAN single point with electric field gradients (4 atoms, 18,000 k-points, spin-polarised): 30 s on 16 vCPUs (Intel Xeon).", "r²SCAN single point with electric field gradients on a coarser k-mesh as a check (4 atoms, 7,776 k-points, spin-polarised): 2.7 min on 4 vCPUs (Intel Xeon).", "r²SCAN single point (4 atoms, 3,888 k-points, spin-polarised): 1.7 min on 4 vCPUs (AMD EPYC).", "Together these used 26 vCPU-minutes."]}}